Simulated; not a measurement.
{"material": "amorphous Ge₄₄Se₅₆", "nominal_atomic_percent": {"Ge": 44.0, "Se": 56.0}, "how_its_cells_were_made": "A learned potential (a NEP) cooled 6 melts of about 100 atoms (starting temperature 1200 K) at 0.7 K/ps, under 0.3 GPa, and another, PET-MAD, annealed them. VASP, in r²SCAN+rVV10 without spin, then relaxed each glass's atoms and volume at 0 K. The melts were cooled under a load, which was chosen to bring six trial glasses near their measured densities. So fast a quench leaves more disorder than a real glass has, and the composition may really crystallise or unmix.", "cell": "Number 3 of 6. One cell's values scatter about the glass's.", "atoms_in_the_cell": {"Ge": 44, "Se": 56}, "structure": {"method": "A learned potential's quench, last relaxed in r²SCAN+rVV10 by our DFT code.", "cubic_cell_side_angstrom": 13.981, "positions_angstrom": {"Ge": [[12.85, 13.85, 11.0], [11.14, 0.98, 4.53], [13.94, 4.74, 2.88], [0.58, 11.84, 13.97], [6.35, 9.12, 12.14], [5.4, 2.0, 11.49], [7.77, 7.68, 1.0], [9.49, 13.78, 10.34], [8.8, 2.22, 5.03], [6.41, 3.21, 2.23], [1.13, 9.69, 9.32], [3.91, 5.44, 3.8], [8.41, 13.76, 1.62], [11.18, 11.85, 2.39], [5.39, 3.96, 8.49], [7.29, 1.03, 7.92], [5.92, 0.22, 9.79], [11.19, 9.4, 1.51], [11.93, 1.86, 12.24], [6.51, 7.41, 7.37], [3.42, 9.61, 13.89], [6.4, 9.37, 8.92], [6.18, 0.18, 0.41], [0.23, 13.1, 4.0], [1.81, 3.98, 11.28], [11.18, 6.14, 2.83], [0.23, 6.19, 9.01], [6.21, 9.61, 2.22], [11.91, 4.34, 5.74], [13.27, 8.05, 0.77], [7.61, 6.51, 10.28], [2.57, 6.41, 0.21], [2.31, 0.58, 10.24], [13.0, 2.99, 8.9], [4.63, 12.72, 12.84], [11.78, 7.07, 9.26], [13.85, 8.87, 6.01], [2.96, 2.94, 1.3], [2.91, 11.74, 4.82], [4.7, 1.9, 5.26], [5.58, 10.37, 5.82], [10.24, 6.48, 13.22], [11.75, 10.37, 8.32], [11.79, 1.03, 1.98]], "Se": [[6.48, 8.28, 5.14], [0.88, 12.65, 11.43], [3.33, 10.28, 6.62], [6.37, 6.96, 13.06], [10.59, 13.45, 0.43], [8.23, 9.09, 10.51], [6.97, 11.24, 7.55], [4.64, 9.53, 10.56], [0.97, 4.02, 8.09], [1.12, 10.95, 3.43], [13.05, 0.62, 8.72], [3.96, 8.69, 2.1], [1.45, 7.74, 7.64], [11.65, 8.15, 6.99], [9.63, 8.79, 13.58], [4.6, 5.99, 7.55], [0.96, 7.03, 2.23], [9.44, 13.98, 7.99], [5.97, 4.01, 4.64], [13.43, 5.99, 5.02], [8.61, 6.59, 7.89], [9.59, 5.39, 11.27], [12.8, 9.16, 10.32], [2.13, 3.61, 3.66], [12.18, 12.86, 5.2], [1.33, 4.28, 13.8], [5.15, 1.04, 2.41], [11.14, 12.21, 11.01], [7.44, 12.82, 11.08], [11.1, 4.08, 7.96], [6.58, 10.72, 13.91], [13.0, 3.73, 11.17], [3.41, 1.1, 12.48], [0.16, 0.44, 2.02], [12.04, 2.87, 0.43], [4.04, 2.24, 7.7], [13.02, 2.33, 5.21], [3.02, 12.1, 0.68], [2.02, 13.86, 5.38], [9.09, 5.54, 1.15], [8.82, 12.01, 3.17], [5.16, 11.85, 3.98], [4.95, 4.24, 10.85], [6.93, 2.22, 13.28], [1.6, 6.41, 10.98], [8.77, 2.04, 2.53], [0.86, 9.35, 13.36], [4.45, 5.08, 1.32], [3.99, 12.94, 9.37], [9.81, 1.99, 11.19], [6.84, 0.45, 5.67], [12.6, 6.37, 13.17], [10.37, 8.37, 3.46], [0.08, 11.08, 7.47], [7.68, 3.38, 8.21], [9.92, 4.84, 4.57]]}}, "density": {"method": "The volume that VASP's r²SCAN+rVV10 gave after the learned potential's quench.", "known_error": "It was about 4% under the measured density in 32 chalcogenide glasses and films.", "g_per_cm3": 4.63}, "thermal_conductivity": {"method": "Calculated by the harmonic theory of Allen and Feldman, in r²SCAN+rVV10 without spin, by our plane-wave PAW DFT code. That relaxed the cell's atoms again at its volume, to 0.003 eV/Å, and found its force constants by perturbation theory, at 300 eV and Γ. They were interpolated to 4×4×4 wavevectors, with the long-ranged forces of the Born charges. A mode's diffusivity sums its couplings to the others by the heat flux, and we gave that sum's delta function a Gaussian's standard deviation of 0.42 meV, which is four spacings of the lower half of the modes. The modes have Bose–Einstein statistics, and the structure is frozen at every temperature. Anharmonicity, the long free paths of sound waves, any electrons' heat and a film's interfaces are left out.", "known_error": "It usually reads low, and it failed its check on changes. For about 35 chalcogenide glasses and films at room temperature, it gave a median of about 0.75 of the measured value, and 0.6 to 1.15 for eight in ten. Most bulk selenides read about 0.7, as did Ge₂Sb₂Te₅, the best-measured film, while one laboratory's films and two Te-rich glasses mostly read high. It followed the changes among bulk Ge–Ga–Se glasses, but among like tellurides it did worse than assuming none. Other temperatures are unchecked, and many such glasses soften or crystallise below 600 K.", "at_300_k_w_per_m_k": 0.174, "along_x_y_and_z_at_300_k_w_per_m_k": [0.182, 0.161, 0.18], "by_temperature_w_per_m_k": {"100 K": 0.155, "150 K": 0.166, "200 K": 0.171, "250 K": 0.173, "300 K": 0.174, "400 K": 0.176, "500 K": 0.176, "600 K": 0.177}}, "dielectric_response": {"method": "Perturbation theory in r²SCAN+rVV10 by our DFT code, on one shifted k-point, with the ions' part from the harmonic modes at Γ. One soft mode can dominate that part in a cell.", "known_error": "These weren't checked against measurements, and defect levels in a quenched cell's gap can inflate them. In 99 chalcogenide cells the electronic constant was a median 6% above that of a method in VASP, and the static one 9%.", "electronic_dielectric_constant": 9.05, "static_dielectric_constant": 15.5, "mean_born_charges_e": {"Ge": 2.19, "Se": -1.72}}, "run_times": ["r²SCAN+rVV10 relaxation, perturbation theory with a field and Allen–Feldman sums in our DFT code (100 atoms): 943 s on 16 vCPUs (AMD EPYC)."]}